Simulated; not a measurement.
{"formula": "K2LiNbO4", "space_group": "C2/m", "property": "effective masses", "method": {"name": "r²SCAN without spin–orbit coupling or phonons, as the bare bands' conductivity masses, averaged over each edge's carriers at 300 K", "program": "The DFT code and BoltzTraP2 26.3.1", "known_error": "We have no test on bands as narrow as its holes', whose masses depend strongly on the functional, and whose real carriers often hop as small polarons, while in our tests the electrons' masses of 12 semiconductors were 8% off HSE06's."}, "notes": ["A carrier's mass is the harmonic mean over directions.", "The distance to the next band is the least at one k-point, among the states within 0.1 eV of the edge.", "A density-of-states mass gives the effective density of states at 300 K, and can lie under the conductivity mass where a band isn't parabolic.", "The remaining notes are on the crystal's structure and ground state.", "In a wide-gap oxide of Ti, V, Nb, Ta, Mo or W, the gap in r²SCAN is typically 0 to 15% below the measured edge of absorption, by our tests."], "caution": "The crystal's structure or ground state is in some doubt; see the notes after the results.", "values": {"electron_mass_mₑ": 0.59, "electron_masses_by_direction_mₑ": {"along b": 0.57, "across that direction": 0.6}, "electron_density_of_states_mass_mₑ": 0.59, "effective_density_of_conduction_states_at_300_K_per_cm3": 1.1e+19, "conduction_bottom_at": "Γ", "distance_to_the_next_conduction_band_eV": 1.05, "hole_mass_mₑ": 22, "hole_masses_by_direction_mₑ": {"along b": 17, "at 9° from the normal to the ab plane": 20, "at 9° from a": 36}, "hole_density_of_states_mass_mₑ": 15, "effective_density_of_valence_states_at_300_K_per_cm3": 1.4e+21, "valence_top_at": "Γ", "distance_to_the_next_valence_band_eV": 0.0}, "structure": {"cell": {"a": 8.389, "b": 7.797, "c": 8.239, "beta": 89.21}, "sites": [["K", "4g", 0, 0.2233, 0], ["K", "4i", 0.2629, 0, 0.28], ["Li", "4h", 0, 0.1756, 0.5], ["Nb", "4i", 0.3125, 0, 0.7242], ["O", "4i", 0.1489, 0, 0.577], ["O", "4i", 0.2459, 0, 0.9417], ["O", "8j", 0.0606, 0.308, 0.3057]], "relaxed_in": "r²SCAN", "starting_structure": "a calculated one from the Open Quantum Materials Database"}, "ground_state": {"method": "r²SCAN", "program": "dft", "energy_above_hull_meV_per_atom": 7, "magnetic_order": "none"}, "notes_on_the_results": {"notes": ["The remaining notes are on the crystal's structure and ground state.", "The crystal's relaxation moved far from the starting structure."]}, "run_times": {"this_property": ["r²SCAN single point with band energies, 5 runs (16 atoms, 32 k-points): from 6 s (bands at 206 k-points) to 19 s (bands at 320 k-points) on 16 vCPUs, summing to 65 s.", "BoltzTraP2, band interpolation and Boltzmann transport (16 atoms, 10 bands, 396 irreducible k-points): 7 s on 4 vCPUs (Intel Xeon).", "Together these used 18 vCPU-minutes."]}}